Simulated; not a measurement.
{"formula": "LaRhCu", "space_group": "P-6m2", "property": "optical response and colour of a metal", "method": {"name": "r²SCAN", "program": "dft", "known_error": "In our tests on 21 metals, its reflectance near 633 nm missed the measured one by 4 percentage points in the median, but by 19 to 28 in copper, TiN and AuAl₂, and in an earlier test by 38 in VN."}, "notes": ["The spectrum is that of independent particles, without local fields or spin–orbit coupling. The free electrons' damping isn't calculated, but taken as 0.1 eV. The transitions between bands are smeared by 0.1 eV, and their lifetimes, which would smooth peaks and dips, are left out.", "A reflectance is a flat surface's at normal incidence, and the colour is that of its mirror reflection in daylight. They and ε are means over polarisations. The film is free-standing and has that mean ε, and the sunlight is AM1.5G. The sphere is far smaller than the wavelength, and a value for a range is a mean over photon energy. The dip is the lowest clear local minimum from 390 to 750 nm, and its place is only rough.", "r²SCAN puts the filled d bands of Cu too high, so any transitions from them begin too low, in a true metal by some tenths of an eV. r²SCAN misplaces the f levels of La, so the transitions from or to them are unreliable.", "The lowest plasmon is taken as the first energy at which ε₁ rises through zero with an ε₂ under 2, or under 5 if that zero is sharp. The strongest peak of energy loss can lie far higher. Over 8 eV ε₁ often grazes zero, so the plasmon can be many eV wide, and another zero could have counted. Its energy hasn't been tested against measurement."], "values": {"unscreened_plasma_energy_of_free_electrons_eV": 3.66, "least_unscreened_plasma_energy_over_polarisations_eV": 3.08, "polarisation_of_plasmon_and_onset": "across c", "lowest_plasmon_eV": 9.3, "interband_onset_eV": null, "reflectance_percent": {"450 nm": 53, "550 nm": 58, "633 nm": 57, "650 nm": 57}, "permittivity_at_633_nm": {"ε1": 3.3, "ε2": 27}, "dip_in_reflectance": {"wavelength_nm": 430, "reflectance_percent": 50}, "interband_ε2": {"0.5 eV": 16, "0.75 eV": 20, "1 eV": 35, "1.25 eV": 23, "1.5 eV": 25, "2 eV": 26, "3 eV": 16, "5 eV": 6.4}, "colour_CIELAB": {"L*": 80, "a*": -2, "b*": 3, "C*": 4}, "sunlight_absorbed_by_an_opaque_piece_percent": 44, "daylight_through_a_10_nm_film_percent": 18, "width_of_hyperbolic_range_eV": 0.0, "absorption_of_a_small_sphere_in_water_um2_per_um3": {"400 to 700 nm": 13, "700 to 1350 nm": 4.2}, "mean_interband_ε2_from_800_to_2500_nm": 24}, "structure": {"cell": {"a": 4.276, "c": 3.97}, "sites": [["La", "1a", 0, 0, 0], ["Rh", "1d", "1/3", "2/3", 0.5], ["Cu", "1f", "2/3", "1/3", 0.5]], "relaxed_in": "r²SCAN", "starting_structure": "a calculated one from the Alexandria database"}, "ground_state": {"method": "r²SCAN", "program": "dft", "energy_above_hull_meV_per_atom": 116, "magnetic_order": "none"}, "notes_on_the_results": {"notes": ["The free electrons' plasma energy is 3.66 eV (3.9 across c and 3.1 along c). The plasmon is given for light polarised across c, where the crystal conducts best. That polarisation's ε₁ first rises through zero at 0.64 eV, but with an ε₂ of 26 that is too damped to count as a plasmon. The lowest zero that is sharp, or has little loss, is the plasmon at 9.30 eV.", "Up to 8 eV, the mean ε₂ of the transitions between bands has local peaks of 35 at 1.0 eV and 29 at 1.8 eV. For light polarised across c, the ε₂ of the transitions between bands is already over 1 at 0.3 eV, the lowest energy that is looked at, so no onset is given. A clear window, in which it stays under 1 just above the plasmon, is looked for only where the plasmon lies under 5 eV.", "At 633 nm, depending on the polarisation, it reflects 59% across c and 52% along c, a contrast of 7 points.", "The absorption of a small sphere of it in water has no strong, clear peak between 0.5 and 5 eV, but rises to 83 μm² per μm³ by 5 eV. The sphere's plasmon needs ε₁ near −3.5 and a small ε₂.", "From 3.64 eV to 3.99 eV, ε₁ is negative for one polarisation and positive for another, and that is the widest of several such stretches. But to count as hyperbolic it has to be larger in size than ε₂ in both, and no such range is 0.05 eV wide. Within that stretch it comes nearest at 3.84 eV, where ε is −7.2 + 11i across c and 1.1 + 11i along c.", "The remaining notes are on the crystal's structure and ground state.", "Another structure of this formula, one from Alexandria in space group Imma, lies 55 meV per atom below the crystal."]}, "run_times": {"this_property": ["r²SCAN single point with independent-particle optics (3 atoms, 1,100 k-points, 60 bands, k·p interpolation between the k-points): 51 s on 4 vCPUs (Intel Xeon)."]}}